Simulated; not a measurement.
{"formula": "BAs", "space_group": "F-43m", "property": "point defect", "of": {"defect": "Ge on B's site"}, "method": {"name": "r²SCAN supercell at one k-point, searched from several starting structures in PBEsol, corrected for its size, and set against HSE06's band edges, with the energies of the states that are stable or nearly so from a larger supercell of 128 atoms", "program": "VASP 6.6.1, with our DFT code for the band edges and the permittivity, and pydefect 0.10.1 for the correction", "known_error": "Twenty donors' levels were 0.15 eV from measured ones on average, but the seven deeper than 0.1 eV were 0.4 off and the worst 1.4; formation energies were 0.5 eV off for Schottky and Frenkel pairs, nearly all in halides, and a like calculation of neutral oxygen vacancies was 0.8 eV off; those tests had no larger supercell."}, "notes": ["Charges from +1 to −1 were calculated, in a supercell of 54 atoms whose images lie 10.1 Å apart. There, at one mean-value k-point, away from Γ, VASP relaxed eight defect structures with PBEsol, and then, with r²SCAN, the best at each charge that the defect held. A relaxation stops, often at its first step in the second functional, once it is predicted to gain under 4 meV more in the first or 8 meV in the second, and that gain is counted. One that runs out of steps may have up to 50 meV left. The size correction (after Kumagai and Oba) uses a static permittivity of 9.4.", "A DX centre isn't ruled out, since the search has missed that deep state of charge −1 in other such donors. Only the nearest neighbours are listed, so longer bonds may be left out.", "The remaining notes are on the crystal's structure and ground state.", "The gap in r²SCAN is typically 20 to 30% too narrow, by our tests."], "caution": "Some of these results are doubtful; see the notes after them.", "values": {"host_band_gap_eV": 1.83, "stable_charges": [1, 0], "further_charges_may_be_stable": true, "transition_levels": [{"charges": "+1/0", "above_valence_band_eV": 1.79, "below_conduction_band_eV": 0.04, "kind": "shallow donor"}], "formation_energy_with_fermi_level_at_valence_band_top_eV": {"+1": 1.22, "0": 3.0}, "formation_energy_with_fermi_level_in_mid_gap_eV": 2.13, "growth_for_these_energies": {"favours_the_defect": "most", "chemical_potentials_from_elements_at_0_K_eV": {"Ge": -0.19, "B": -0.24}, "in_equilibrium_with": ["the phases into which the crystal would decompose, in its place", "solid B₆As from the Materials Project", "solid GeAs₂ from the Materials Project"]}}, "structure": {"cell": {"a": 4.784}, "sites": [["B", "4a", 0, 0, 0], ["As", "4c", 0.25, 0.25, 0.25]], "relaxed_in": "r²SCAN", "starting_structure": "a measured one from the Crystallography Open Database"}, "ground_state": {"method": "r²SCAN", "program": "our DFT code", "energy_above_hull_meV_per_atom": 19, "magnetic_order": "none"}, "notes_on_the_results": {"notes": ["Aligned by the mean electrostatic potential, HSE06's valence-band top lies 0.30 eV below r²SCAN's, and its conduction-band bottom 0.16 eV above r²SCAN's, whose gap is 1.38 eV with the supercell's settings. Unless it is said below, a deep level stays put while those edges move, so its depth changes by that edge's shift.", "With r²SCAN, VASP also relaxed the states that are stable or nearly so in a larger supercell, of 128 atoms whose images lie 13.5 Å apart, and corrected them likewise. That changed their energies by −0.10 eV at +1 and −0.16 eV at 0. The results include those changes, while the structures and any other state's energy are the first cell's. Counting from the valence-band top, the first cell alone gave (+1/0) shallow, about 0.045 eV from the conduction-band bottom by a hydrogen-like model. A still larger cell might move the formation energy by up to as much again, either way.", "The level (+1/0) is shallow: no deeper state of its electron was found by a search that began in PBEsol, and a hydrogen-like model with a calculated band mass of 0.29 free-electron masses binds it by roughly 0.045 eV.", "At a charge of +1, it has 4 As at 2.30 Å, where B had 4 As at 2.07 Å.", "These energies put the crystal 19 meV per atom above its competing phases of other formulas, which is within the functional's error, so it is taken as level with them, which narrows the chemical potentials' range or fixes them.", "With the Fermi level at the valence-band top, the formation energy is 5.62 eV at a charge of −1. By these runs that charge is never stable, and in a larger cell the defect may not keep it."]}, "run_times": {"this_property": ["Our DFT code, r²SCAN single point (2 atoms, 7×7×7 k-mesh): 3 s on 4 vCPUs (AMD EPYC).", "Our DFT code, HSE06 single point with band energies (2 atoms, 8×8×8 k-mesh, bands at 2 k-points): 8 s on 16 vCPUs (AMD EPYC).", "Our DFT code, r²SCAN single point with band energies (2 atoms, 9×9×9 k-mesh, bands at 4 k-points): 4 s on 4 vCPUs (AMD EPYC).", "Our DFT code, r²SCAN DFPT Γ-point phonons, permittivity and Born charges with their ground state (2 atoms, 7×7×7 k-mesh, 7×7×7 k-mesh for the density and further k-points of its own for the field's response): 9 s on 4 vCPUs (AMD EPYC).", "pydefect, finite-size charge corrections, 9 runs: 2 to 3 s each on 4 vCPUs, summing to 21 s.", "Its runs, timed or not, include those on the perfect crystal, and any on an element, but not those behind its hull of competing phases."]}}